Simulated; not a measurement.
{"material": "amorphous Si₀.₉Ba₀.₁O₁.₉ on GaN", "family": "amorphous insulators on GaN and silicon carbide", "design": {"channel": "GaN", "host": "Si", "guest": "Ba", "share": 0.1, "nitrogen": 0}, "what": "one periodic stack of amorphous Si₀.₉Ba₀.₁O₁.₉ and GaN(0001), with two interfaces", "formula": "Ba4Ga120H18N120O87Si37", "method": "Quenched from the melt with the learned potential PET-MAD, and partly relaxed in r²SCAN with the channel's inner planes held. The barriers use this stack's line-up, HSE06 edges for the channel, and dielectric-dependent PBE0 edges for the vibrating glass. The channel is two mirrored halves, whose backs are capped with hydrogen and face each other across a gap.", "check_against_measurements": {"summary": "Barriers for holes were compared with 18 photoemission values from three groups, mostly of simple oxides on GaN. A change of insulator within one group's values was 0.63 eV off, against 1.03 eV for predicting no change, but among the metal oxides alone it was hardly better than predicting no change. Barriers for electrons failed the same check (1.6 eV off, no better than no change), and oxynitrides, the interface's own dipole and the other properties are unchecked.", "properties": {"barrier for holes": {"bar": "missed, with an error in a change of 0.63 eV, where 0.5 was allowed and predicting no change gives 1.03", "least_change_taken_as_resolved": "0.65 eV"}}, "failed": {"barrier for electrons": "an error in a change of 1.63 eV, against a bar of 0.50 and 1.60 for predicting no change"}}, "known_limit": "Against 12 measured cases on GaN and SiC, ten of this method's conduction edges were within about 0.8 eV, as often high as low. MgO's was about 3 eV too low, and that of an oxide of Al and Ti 1.5 eV too high. So a change in the barrier for electrons between insulators was no better than predicting none.", "caveats": ["By our own rule, a cell is partly crystallised if its cations' strongest Bragg peak is over half a perfect crystal's. Glassy ones have 0.15 to 0.4 of it, and some lie between.", "The hybrid's gaps of these glasses can miss those of real films by about 2 eV either way. Silica's is 9.9 eV against a measured 8.9 (Afanas'ev and Stesmans, 2000), and MgO's barriers on GaN are 2.3 eV for holes and 0.1 for electrons, against a measured 1.2 and 2.8 (Supardan and colleagues, 2019)."], "against_photoemission": "This very pair wasn't compared. In the check's SiO₂ on GaN, the barrier for holes is within 0.1 eV of the median of 2 series of measurements (whose values span 1.2 eV). This design may miss by another amount.", "quench_ps": 13.8, "partly_crystallised": false, "strongest_bragg_peak_of_the_cations": 0.204, "barriers_ev": {"electrons": 3.812, "holes": 1.312}, "r2scan_gap_at_one_k_point_ev": 1.695, "largest_force_left_ev_angstrom": 0.077, "structure_from_learned_potential": {"lattice_angstrom": [[9.567, 5.524, 0.0], [-9.567, 5.524, 0.0], [0.0, 0.0, 47.84]], "sites_fractional": [["Ga", 0.999, 0.5001, 0.58], ["Ga", 0.1702, 0.8355, 0.5858], ["Ga", 0.9989, 0.9917, 0.5851], ["Ga", 0.1755, 0.3393, 0.5849], ["Ga", 0.3399, 0.6675, 0.5871], ["Ga", 0.3395, 0.1677, 0.5868], ["Ga", 0.51, 0.509, 0.5902], ["Ga", 0.6719, 0.8387, 0.5861], ["Ga", 0.5015, 0.9995, 0.5827], ["Ga", 0.6738, 0.3337, 0.5877], ["Ga", 0.8407, 0.6679, 0.5887], ["Ga", 0.8406, 0.1633, 0.5884], ["N", 0.1702, 0.6657, 0.5738], ["N", 0.3362, 0.0018, 0.571], ["N", 0.1688, 0.1656, 0.5744], ["N", 0.3437, 0.5041, 0.5732], ["N", 0.502, 0.8328, 0.5712], ["N", 0.507, 0.3391, 0.5751], ["N", 0.6755, 0.6721, 0.5745], ["N", 0.8378, 0.003, 0.5719], ["N", 0.6744, 0.1663, 0.5743], ["N", 0.8339, 0.5001, 0.5714], ["N", 0.0031, 0.8289, 0.5721], ["N", 0.001, 0.3324, 0.5731], ["Ga", 0.169, 0.6683, 0.532], ["Ga", 0.3333, 0.0005, 0.5313], ["Ga", 0.167, 0.1658, 0.5327], ["Ga", 0.3363, 0.5016, 0.5326], ["Ga", 0.5005, 0.8328, 0.5315], ["Ga", 0.5012, 0.3351, 0.5335], ["Ga", 0.6679, 0.6672, 0.5334], ["Ga", 0.8331, 0.0002, 0.5319], ["Ga", 0.6687, 0.1674, 0.5327], ["Ga", 0.8318, 0.5005, 0.5313], ["Ga", 0.9995, 0.8317, 0.5321], ["Ga", 0.9993, 0.3313, 0.5317], ["N", 0.0, 0.5, 0.5188], ["N", 0.1667, 0.8333, 0.5188], ["N", 0.0, 0.0, 0.5188], ["N", 0.1667, 0.3333, 0.5188], ["N", 0.3333, 0.6667, 0.5188], ["N", 0.3333, 0.1667, 0.5188], ["N", 0.5, 0.5, 0.5188], ["N", 0.6667, 0.8333, 0.5188], ["N", 0.5, 0.0, 0.5188], ["N", 0.6667, 0.3333, 0.5188], ["N", 0.8333, 0.6667, 0.5188], ["N", 0.8333, 0.1667, 0.5188], ["Ga", 0.0, 0.5, 0.4779], ["Ga", 0.1667, 0.8333, 0.4779], ["Ga", 0.0, 0.0, 0.4779], ["Ga", 0.1667, 0.3333, 0.4779], ["Ga", 0.3333, 0.6667, 0.4779], ["Ga", 0.3333, 0.1667, 0.4779], ["Ga", 0.5, 0.5, 0.4779], ["Ga", 0.6667, 0.8333, 0.4779], ["Ga", 0.5, 0.0, 0.4779], ["Ga", 0.6667, 0.3333, 0.4779], ["Ga", 0.8333, 0.6667, 0.4779], ["Ga", 0.8333, 0.1667, 0.4779], ["N", 0.1667, 0.6667, 0.4645], ["N", 0.3333, 1.0, 0.4645], ["N", 0.1667, 0.1667, 0.4645], ["N", 0.3333, 0.5, 0.4645], ["N", 0.5, 0.8333, 0.4645], ["N", 0.5, 0.3333, 0.4645], ["N", 0.6667, 0.6667, 0.4645], ["N", 0.8333, 1.0, 0.4645], ["N", 0.6667, 0.1667, 0.4645], ["N", 0.8333, 0.5, 0.4645], ["N", 0.0, 0.8333, 0.4645], ["N", 1.0, 0.3333, 0.4645], ["Ga", 0.1667, 0.6667, 0.4236], ["Ga", 0.3333, 1.0, 0.4236], ["Ga", 0.1667, 0.1667, 0.4236], ["Ga", 0.3333, 0.5, 0.4236], ["Ga", 0.5, 0.8333, 0.4236], ["Ga", 0.5, 0.3333, 0.4236], ["Ga", 0.6667, 0.6667, 0.4236], ["Ga", 0.8333, 1.0, 0.4236], ["Ga", 0.6667, 0.1667, 0.4236], ["Ga", 0.8333, 0.5, 0.4236], ["Ga", 0.0, 0.8333, 0.4236], ["Ga", 1.0, 0.3333, 0.4236], ["N", 0.0, 0.5, 0.4102], ["N", 0.1667, 0.8333, 0.4102], ["N", 0.0, 0.0, 0.4102], ["N", 0.1667, 0.3333, 0.4102], ["N", 0.3333, 0.6667, 0.4102], ["N", 0.3333, 0.1667, 0.4102], ["N", 0.5, 0.5, 0.4102], ["N", 0.6667, 0.8333, 0.4102], ["N", 0.5, 0.0, 0.4102], ["N", 0.6667, 0.3333, 0.4102], ["N", 0.8333, 0.6667, 0.4102], ["N", 0.8333, 0.1667, 0.4102], ["Ga", 0.0, 0.5, 0.3693], ["Ga", 0.1667, 0.8333, 0.3693], ["Ga", 0.0, 0.0, 0.3693], ["Ga", 0.1667, 0.3333, 0.3693], ["Ga", 0.3333, 0.6667, 0.3693], ["Ga", 0.3333, 0.1667, 0.3693], ["Ga", 0.5, 0.5, 0.3693], ["Ga", 0.6667, 0.8333, 0.3693], ["Ga", 0.5, 0.0, 0.3693], ["Ga", 0.6667, 0.3333, 0.3693], ["Ga", 0.8333, 0.6667, 0.3693], ["Ga", 0.8333, 0.1667, 0.3693], ["N", 0.1667, 0.6667, 0.356], ["N", 0.3333, 1.0, 0.356], ["N", 0.1667, 0.1667, 0.356], ["N", 0.3333, 0.5, 0.356], ["N", 0.5, 0.8333, 0.356], ["N", 0.5, 0.3333, 0.356], ["N", 0.6667, 0.6667, 0.356], ["N", 0.8333, 1.0, 0.356], ["N", 0.6667, 0.1667, 0.356], ["N", 0.8333, 0.5, 0.356], ["N", 0.0, 0.8333, 0.356], ["N", 1.0, 0.3333, 0.356], ["H", 0.3333, 1.0, 0.3346], ["H", 0.1667, 0.1667, 0.3346], ["H", 0.3333, 0.5, 0.3346], ["H", 0.5, 0.8333, 0.3346], ["H", 0.6667, 0.6667, 0.3346], ["H", 0.6667, 0.1667, 0.3346], ["H", 0.8333, 0.5, 0.3346], ["H", 0.0, 0.8333, 0.3346], ["H", 1.0, 0.3333, 0.3346], ["Ga", 0.0056, 0.5031, 0.9979], ["Ga", 0.1616, 0.8313, 0.0002], ["Ga", 0.0097, 0.0164, 0.9965], ["Ga", 0.1637, 0.335, 0.0059], ["Ga", 0.3323, 0.672, 0.0009], ["Ga", 0.328, 0.159, 0.9959], ["Ga", 0.4949, 0.5002, 0.0005], ["Ga", 0.6756, 0.8437, 0.9977], ["Ga", 0.4994, 0.0049, 0.0062], ["Ga", 0.6595, 0.3337, 0.0049], ["Ga", 0.8303, 0.6685, 0.9977], ["Ga", 0.8303, 0.1671, 0.0016], ["N", 0.1648, 0.6673, 0.0142], ["N", 0.3298, 0.998, 0.0139], ["N", 0.1743, 0.1762, 0.0142], ["N", 0.3302, 0.5047, 0.0142], ["N", 0.5041, 0.8379, 0.0122], ["N", 0.4948, 0.334, 0.0139], ["N", 0.6632, 0.6698, 0.0117], ["N", 0.8341, 0.002, 0.0147], ["N", 0.6634, 0.1711, 0.0157], ["N", 0.8342, 0.5, 0.0111], ["N", 0.9937, 0.8347, 0.0121], ["N", 0.9964, 0.3351, 0.0137], ["Ga", 0.1662, 0.667, 0.0543], ["Ga", 0.3311, 0.0, 0.0547], ["Ga", 0.1671, 0.1658, 0.0545], ["Ga", 0.3338, 0.5011, 0.055], ["Ga", 0.5017, 0.8328, 0.0544], ["Ga", 0.4975, 0.3326, 0.0544], ["Ga", 0.667, 0.6679, 0.0532], ["Ga", 0.8339, 0.9992, 0.0542], ["Ga", 0.6673, 0.1675, 0.0562], ["Ga", 0.8352, 0.5019, 0.0537], ["Ga", 0.9984, 0.8341, 0.053], ["Ga", 0.9987, 0.3338, 0.0548], ["N", 0.0, 0.5, 0.0677], ["N", 0.1667, 0.8333, 0.0677], ["N", 0.0, 0.0, 0.0677], ["N", 0.1667, 0.3333, 0.0677], ["N", 0.3333, 0.6667, 0.0677], ["N", 0.3333, 0.1667, 0.0677], ["N", 0.5, 0.5, 0.0677], ["N", 0.6667, 0.8333, 0.0677], ["N", 0.5, 0.0, 0.0677], ["N", 0.6667, 0.3333, 0.0677], ["N", 0.8333, 0.6667, 0.0677], ["N", 0.8333, 0.1667, 0.0677], ["Ga", 0.0, 0.5, 0.1086], ["Ga", 0.1667, 0.8333, 0.1086], ["Ga", 0.0, 0.0, 0.1086], ["Ga", 0.1667, 0.3333, 0.1086], ["Ga", 0.3333, 0.6667, 0.1086], ["Ga", 0.3333, 0.1667, 0.1086], ["Ga", 0.5, 0.5, 0.1086], ["Ga", 0.6667, 0.8333, 0.1086], ["Ga", 0.5, 0.0, 0.1086], ["Ga", 0.6667, 0.3333, 0.1086], ["Ga", 0.8333, 0.6667, 0.1086], ["Ga", 0.8333, 0.1667, 0.1086], ["N", 0.1667, 0.6667, 0.122], ["N", 0.3333, 1.0, 0.122], ["N", 0.1667, 0.1667, 0.122], ["N", 0.3333, 0.5, 0.122], ["N", 0.5, 0.8333, 0.122], ["N", 0.5, 0.3333, 0.122], ["N", 0.6667, 0.6667, 0.122], ["N", 0.8333, 1.0, 0.122], ["N", 0.6667, 0.1667, 0.122], ["N", 0.8333, 0.5, 0.122], ["N", 0.0, 0.8333, 0.122], ["N", 1.0, 0.3333, 0.122], ["Ga", 0.1667, 0.6667, 0.1629], ["Ga", 0.3333, 1.0, 0.1629], ["Ga", 0.1667, 0.1667, 0.1629], ["Ga", 0.3333, 0.5, 0.1629], ["Ga", 0.5, 0.8333, 0.1629], ["Ga", 0.5, 0.3333, 0.1629], ["Ga", 0.6667, 0.6667, 0.1629], ["Ga", 0.8333, 1.0, 0.1629], ["Ga", 0.6667, 0.1667, 0.1629], ["Ga", 0.8333, 0.5, 0.1629], ["Ga", 0.0, 0.8333, 0.1629], ["Ga", 1.0, 0.3333, 0.1629], ["N", 0.0, 0.5, 0.1762], ["N", 0.1667, 0.8333, 0.1762], ["N", 0.0, 0.0, 0.1762], ["N", 0.1667, 0.3333, 0.1762], ["N", 0.3333, 0.6667, 0.1762], ["N", 0.3333, 0.1667, 0.1762], ["N", 0.5, 0.5, 0.1762], ["N", 0.6667, 0.8333, 0.1762], ["N", 0.5, 0.0, 0.1762], ["N", 0.6667, 0.3333, 0.1762], ["N", 0.8333, 0.6667, 0.1762], ["N", 0.8333, 0.1667, 0.1762], ["Ga", 0.0, 0.5, 0.2172], ["Ga", 0.1667, 0.8333, 0.2172], ["Ga", 0.0, 0.0, 0.2172], ["Ga", 0.1667, 0.3333, 0.2172], ["Ga", 0.3333, 0.6667, 0.2172], ["Ga", 0.3333, 0.1667, 0.2172], ["Ga", 0.5, 0.5, 0.2172], ["Ga", 0.6667, 0.8333, 0.2172], ["Ga", 0.5, 0.0, 0.2172], ["Ga", 0.6667, 0.3333, 0.2172], ["Ga", 0.8333, 0.6667, 0.2172], ["Ga", 0.8333, 0.1667, 0.2172], ["N", 0.1667, 0.6667, 0.2305], ["N", 0.3333, 1.0, 0.2305], ["N", 0.1667, 0.1667, 0.2305], ["N", 0.3333, 0.5, 0.2305], ["N", 0.5, 0.8333, 0.2305], ["N", 0.5, 0.3333, 0.2305], ["N", 0.6667, 0.6667, 0.2305], ["N", 0.8333, 1.0, 0.2305], ["N", 0.6667, 0.1667, 0.2305], ["N", 0.8333, 0.5, 0.2305], ["N", 0.0, 0.8333, 0.2305], ["N", 1.0, 0.3333, 0.2305], ["H", 0.3333, 1.0, 0.2519], ["H", 0.1667, 0.1667, 0.2519], ["H", 0.3333, 0.5, 0.2519], ["H", 0.5, 0.8333, 0.2519], ["H", 0.6667, 0.6667, 0.2519], ["H", 0.6667, 0.1667, 0.2519], ["H", 0.8333, 0.5, 0.2519], ["H", 0.0, 0.8333, 0.2519], ["H", 1.0, 0.3333, 0.2519], ["O", 0.7608, 0.1482, 0.9661], ["Si", 0.1411, 0.9232, 0.9465], ["O", 0.9643, 0.726, 0.7599], ["Si", 0.9013, 0.9953, 0.7938], ["Si", 0.8877, 0.4807, 0.8919], ["Ba", 0.4995, 0.8446, 0.921], ["Si", 0.682, 0.4436, 0.7362], ["O", 0.4121, 0.0682, 0.7519], ["O", 0.4362, 0.4731, 0.6787], ["O", 0.9256, 0.9193, 0.6199], ["Si", 0.3713, 0.4868, 0.8029], ["O", 0.0944, 0.1423, 0.8428], ["O", 0.2281, 0.4338, 0.9365], ["O", 0.8671, 0.9827, 0.877], ["O", 0.3226, 0.6619, 0.871], ["Si", 0.9531, 0.3087, 0.7421], ["Si", 0.0712, 0.2754, 0.643], ["Si", 0.1275, 0.8386, 0.8409], ["O", 0.1237, 0.3937, 0.8247], ["O", 0.5172, 0.1562, 0.9145], ["O", 0.596, 0.2558, 0.8635], ["O", 0.0135, 0.8809, 0.8526], ["O", 0.203, 0.641, 0.7445], ["Si", 0.7509, 0.0065, 0.7419], ["O", 0.2822, 0.3142, 0.8033], ["O", 0.3066, 0.2807, 0.7177], ["O", 0.0546, 0.498, 0.9614], ["O", 0.1633, 0.8063, 0.9622], ["O", 0.6309, 0.0428, 0.7509], ["O", 0.1519, 0.5917, 0.6897], ["Si", 0.6375, 0.1996, 0.8914], ["O", 0.3441, 0.982, 0.6678], ["O", 0.362, 0.1458, 0.6239], ["Ba", 0.8938, 0.3669, 0.8196], ["Si", 0.1963, 0.7055, 0.7141], ["O", 0.8845, 0.2246, 0.8641], ["O", 0.47, 0.5642, 0.9138], ["O", 0.0371, 0.724, 0.8142], ["O", 0.0139, 0.1615, 0.7926], ["O", 0.5794, 0.4856, 0.8739], ["O", 0.972, 0.1049, 0.9667], ["Si", 0.4535, 0.7003, 0.8493], ["Si", 0.86, 0.6965, 0.9294], ["O", 0.1915, 0.8659, 0.623], ["Si", 0.3765, 0.4336, 0.9349], ["O", 0.6685, 0.4753, 0.6623], ["O", 0.5178, 0.5237, 0.7878], ["O", 0.7373, 0.3458, 0.6233], ["Si", 0.5979, 0.6178, 0.8917], ["Si", 0.415, 0.438, 0.712], ["Ba", 0.2153, 0.1248, 0.7544], ["O", 0.8428, 0.9527, 0.825], ["O", 0.6551, 0.8912, 0.6218], ["O", 0.8476, 0.9622, 0.6719], ["O", 0.7862, 0.6798, 0.8022], ["O", 0.555, 0.0786, 0.7024], ["O", 0.8023, 0.6389, 0.9602], ["O", 0.6458, 0.287, 0.7317], ["O", 0.6365, 0.426, 0.8225], ["Si", 0.1259, 0.2563, 0.8181], ["Si", 0.3987, 0.1675, 0.9324], ["O", 0.0352, 0.4965, 0.8822], ["O", 0.8253, 0.5533, 0.7205], ["Si", 0.0038, 0.45, 0.6843], ["O", 0.6661, 0.7034, 0.6756], ["O", 0.7057, 0.8921, 0.9591], ["O", 0.3374, 0.673, 0.9626], ["Si", 0.9283, 0.0222, 0.6432], ["O", 0.5381, 0.5545, 0.6273], ["Si", 0.6581, 0.5248, 0.7955], ["Si", 0.253, 0.5252, 0.7495], ["Si", 0.1798, 0.6449, 0.8832], ["Si", 0.5045, 0.8505, 0.6343], ["O", 0.8822, 0.3274, 0.7687], ["O", 0.1784, 0.3837, 0.6215], ["O", 0.4139, 0.5545, 0.8335], ["O", 0.3513, 0.8319, 0.7102], ["O", 0.9907, 0.8557, 0.9311], ["O", 0.7774, 0.3303, 0.9048], ["Si", 0.7687, 0.8357, 0.6942], ["Si", 0.9579, 0.9907, 0.8501], ["O", 0.2153, 0.662, 0.9171], ["O", 0.3719, 0.546, 0.7275], ["O", 0.0005, 0.9252, 0.7895], ["O", 0.8829, 0.8142, 0.7126], ["O", 0.909, 0.4842, 0.6642], ["O", 0.1598, 0.0319, 0.9715], ["Si", 0.6519, 0.4181, 0.8556], ["O", 0.7826, 0.9439, 0.7703], ["O", 0.267, 0.9494, 0.8268], ["O", 0.3663, 0.2906, 0.9228], ["O", 0.8632, 0.6244, 0.6243], ["O", 0.453, 0.4637, 0.9642], ["O", 0.1222, 0.3693, 0.7467], ["O", 0.8404, 0.093, 0.9189], ["O", 0.9129, 0.6002, 0.914], ["Si", 0.9473, 0.7585, 0.7918], ["O", 0.147, 0.7552, 0.8677], ["O", 0.0896, 0.7656, 0.714], ["O", 0.8187, 0.5011, 0.8629], ["O", 0.7415, 0.6961, 0.909], ["O", 0.4452, 0.1825, 0.965], ["O", 0.3109, 0.5602, 0.7817], ["O", 0.3748, 0.7058, 0.6242], ["Si", 0.8226, 0.0995, 0.885], ["O", 0.8944, 0.1438, 0.7329], ["Si", 0.7934, 0.4835, 0.6431], ["Si", 0.332, 0.9962, 0.6347], ["Si", 0.5535, 0.1204, 0.7351], ["O", 0.937, 0.3838, 0.714], ["O", 0.9106, 0.1574, 0.6268], ["Si", 0.442, 0.943, 0.6865], ["Si", 0.9355, 0.7141, 0.7263], ["O", 0.0407, 0.3427, 0.6692], ["O", 0.0886, 0.1427, 0.6517], ["O", 0.6497, 0.0595, 0.8866], ["O", 0.568, 0.4827, 0.7259], ["O", 0.5788, 0.7276, 0.8723], ["O", 0.4702, 0.9776, 0.6223], ["Ba", 0.3783, 0.8721, 0.79], ["Si", 0.1988, 0.563, 0.9446], ["O", 0.7059, 0.4668, 0.7699], ["Si", 0.5753, 0.5514, 0.6597], ["Si", 0.8253, 0.0592, 0.9516], ["O", 0.4891, 0.8251, 0.8295], ["O", 0.2643, 0.0158, 0.9245], ["O", 0.6977, 0.8886, 0.7175], ["O", 0.5138, 0.8752, 0.6675]]}, "structure_after_r2scan": {"lattice_angstrom": [[9.567, 5.524, 0.0], [-9.567, 5.524, 0.0], [0.0, 0.0, 47.84]], "sites_fractional": [["Ga", 0.9971, 0.4975, 0.5806], ["Ga", 0.1681, 0.8327, 0.5856], ["Ga", 0.9955, 0.9877, 0.5854], ["Ga", 0.172, 0.3355, 0.5856], ["Ga", 0.3372, 0.6644, 0.5867], ["Ga", 0.3374, 0.1646, 0.5872], ["Ga", 0.5066, 0.5048, 0.5902], ["Ga", 0.6693, 0.835, 0.5863], ["Ga", 0.4993, 0.9962, 0.583], ["Ga", 0.6716, 0.3306, 0.5875], ["Ga", 0.838, 0.6641, 0.5895], ["Ga", 0.8375, 0.1597, 0.5882], ["N", 0.1682, 0.6632, 0.5735], ["N", 0.3349, 0.9995, 0.5711], ["N", 0.1662, 0.1623, 0.5748], ["N", 0.3398, 0.4997, 0.5734], ["N", 0.5003, 0.8304, 0.5712], ["N", 0.5045, 0.3357, 0.5751], ["N", 0.6729, 0.6685, 0.5748], ["N", 0.8351, 0.9994, 0.572], ["N", 0.6716, 0.1629, 0.5741], ["N", 0.8323, 0.4978, 0.5716], ["N", 0.0003, 0.8253, 0.5723], ["N", 0.9988, 0.3296, 0.5734], ["Ga", 0.1685, 0.6678, 0.532], ["Ga", 0.3333, 0.0004, 0.5314], ["Ga", 0.1667, 0.1654, 0.533], ["Ga", 0.3357, 0.5008, 0.5327], ["Ga", 0.5004, 0.8328, 0.5316], ["Ga", 0.5008, 0.3346, 0.5336], ["Ga", 0.6677, 0.6668, 0.5336], ["Ga", 0.8328, 0.9998, 0.532], ["Ga", 0.6682, 0.1668, 0.5327], ["Ga", 0.8318, 0.5005, 0.5316], ["Ga", 0.9991, 0.8312, 0.5322], ["Ga", 0.9992, 0.3312, 0.5319], ["N", 0.0, 0.5, 0.5188], ["N", 0.1667, 0.8333, 0.5188], ["N", 0.0, 0.0, 0.5188], ["N", 0.1667, 0.3333, 0.5188], ["N", 0.3333, 0.6667, 0.5188], ["N", 0.3333, 0.1667, 0.5188], ["N", 0.5, 0.5, 0.5188], ["N", 0.6667, 0.8333, 0.5188], ["N", 0.5, 0.0, 0.5188], ["N", 0.6667, 0.3333, 0.5188], ["N", 0.8333, 0.6667, 0.5188], ["N", 0.8333, 0.1667, 0.5188], ["Ga", 0.0, 0.5, 0.4779], ["Ga", 0.1667, 0.8333, 0.4779], ["Ga", 0.0, 0.0, 0.4779], ["Ga", 0.1667, 0.3333, 0.4779], ["Ga", 0.3333, 0.6667, 0.4779], ["Ga", 0.3333, 0.1667, 0.4779], ["Ga", 0.5, 0.5, 0.4779], ["Ga", 0.6667, 0.8333, 0.4779], ["Ga", 0.5, 0.0, 0.4779], ["Ga", 0.6667, 0.3333, 0.4779], ["Ga", 0.8333, 0.6667, 0.4779], ["Ga", 0.8333, 0.1667, 0.4779], ["N", 0.1667, 0.6667, 0.4645], ["N", 0.3333, 1.0, 0.4645], ["N", 0.1667, 0.1667, 0.4645], ["N", 0.3333, 0.5, 0.4645], ["N", 0.5, 0.8333, 0.4645], ["N", 0.5, 0.3333, 0.4645], ["N", 0.6667, 0.6667, 0.4645], ["N", 0.8333, 1.0, 0.4645], ["N", 0.6667, 0.1667, 0.4645], ["N", 0.8333, 0.5, 0.4645], ["N", 0.0, 0.8333, 0.4645], ["N", 1.0, 0.3333, 0.4645], ["Ga", 0.1667, 0.6667, 0.4236], ["Ga", 0.3333, 1.0, 0.4236], ["Ga", 0.1667, 0.1667, 0.4236], ["Ga", 0.3333, 0.5, 0.4236], ["Ga", 0.5, 0.8333, 0.4236], ["Ga", 0.5, 0.3333, 0.4236], ["Ga", 0.6667, 0.6667, 0.4236], ["Ga", 0.8333, 1.0, 0.4236], ["Ga", 0.6667, 0.1667, 0.4236], ["Ga", 0.8333, 0.5, 0.4236], ["Ga", 0.0, 0.8333, 0.4236], ["Ga", 1.0, 0.3333, 0.4236], ["N", 0.0, 0.5, 0.4102], ["N", 0.1667, 0.8333, 0.4102], ["N", 0.0, 0.0, 0.4102], ["N", 0.1667, 0.3333, 0.4102], ["N", 0.3333, 0.6667, 0.4102], ["N", 0.3333, 0.1667, 0.4102], ["N", 0.5, 0.5, 0.4102], ["N", 0.6667, 0.8333, 0.4102], ["N", 0.5, 0.0, 0.4102], ["N", 0.6667, 0.3333, 0.4102], ["N", 0.8333, 0.6667, 0.4102], ["N", 0.8333, 0.1667, 0.4102], ["Ga", 0.0, 0.5, 0.3693], ["Ga", 0.1667, 0.8333, 0.3693], ["Ga", 0.0, 0.0, 0.3693], ["Ga", 0.1667, 0.3333, 0.3693], ["Ga", 0.3333, 0.6667, 0.3693], ["Ga", 0.3333, 0.1667, 0.3693], ["Ga", 0.5, 0.5, 0.3693], ["Ga", 0.6667, 0.8333, 0.3693], ["Ga", 0.5, 0.0, 0.3693], ["Ga", 0.6667, 0.3333, 0.3693], ["Ga", 0.8333, 0.6667, 0.3693], ["Ga", 0.8333, 0.1667, 0.3693], ["N", 0.1667, 0.6667, 0.356], ["N", 0.3333, 1.0, 0.356], ["N", 0.1667, 0.1667, 0.356], ["N", 0.3333, 0.5, 0.356], ["N", 0.5, 0.8333, 0.356], ["N", 0.5, 0.3333, 0.356], ["N", 0.6667, 0.6667, 0.356], ["N", 0.8333, 1.0, 0.356], ["N", 0.6667, 0.1667, 0.356], ["N", 0.8333, 0.5, 0.356], ["N", 0.0, 0.8333, 0.356], ["N", 1.0, 0.3333, 0.356], ["H", 0.3333, 1.0, 0.3346], ["H", 0.1667, 0.1667, 0.3346], ["H", 0.3333, 0.5, 0.3346], ["H", 0.5, 0.8333, 0.3346], ["H", 0.6667, 0.6667, 0.3346], ["H", 0.6667, 0.1667, 0.3346], ["H", 0.8333, 0.5, 0.3346], ["H", 0.0, 0.8333, 0.3346], ["H", 1.0, 0.3333, 0.3346], ["Ga", 0.006, 0.5031, 0.9982], ["Ga", 0.1603, 0.8306, 0.0003], ["Ga", 0.0103, 0.0171, 0.9965], ["Ga", 0.163, 0.3337, 0.0047], ["Ga", 0.3323, 0.6715, 0.0005], ["Ga", 0.3277, 0.1581, 0.9957], ["Ga", 0.493, 0.4981, 0.0004], ["Ga", 0.677, 0.8453, 0.9972], ["Ga", 0.4994, 0.0061, 0.0053], ["Ga", 0.6605, 0.3334, 0.0043], ["Ga", 0.8293, 0.6673, 0.9976], ["Ga", 0.8309, 0.1675, 0.0014], ["N", 0.1656, 0.6676, 0.0142], ["N", 0.3292, 0.9974, 0.0138], ["N", 0.1748, 0.1757, 0.0141], ["N", 0.3293, 0.5042, 0.0141], ["N", 0.5044, 0.8387, 0.0118], ["N", 0.4956, 0.3332, 0.0138], ["N", 0.662, 0.6692, 0.0112], ["N", 0.834, 0.002, 0.0147], ["N", 0.6635, 0.1709, 0.0156], ["N", 0.8346, 0.5001, 0.0113], ["N", 0.9925, 0.834, 0.0122], ["N", 0.9968, 0.335, 0.0138], ["Ga", 0.1664, 0.667, 0.0543], ["Ga", 0.3312, 0.9999, 0.0545], ["Ga", 0.1674, 0.1662, 0.0543], ["Ga", 0.3332, 0.5008, 0.0548], ["Ga", 0.5017, 0.8332, 0.054], ["Ga", 0.4978, 0.3326, 0.0542], ["Ga", 0.6667, 0.6679, 0.0529], ["Ga", 0.8338, 0.9992, 0.0541], ["Ga", 0.6672, 0.1675, 0.0559], ["Ga", 0.8351, 0.5017, 0.0536], ["Ga", 0.9981, 0.8339, 0.053], ["Ga", 0.999, 0.3338, 0.0547], ["N", 0.0, 0.5, 0.0677], ["N", 0.1667, 0.8333, 0.0677], ["N", 0.0, 0.0, 0.0677], ["N", 0.1667, 0.3333, 0.0677], ["N", 0.3333, 0.6667, 0.0677], ["N", 0.3333, 0.1667, 0.0677], ["N", 0.5, 0.5, 0.0677], ["N", 0.6667, 0.8333, 0.0677], ["N", 0.5, 0.0, 0.0677], ["N", 0.6667, 0.3333, 0.0677], ["N", 0.8333, 0.6667, 0.0677], ["N", 0.8333, 0.1667, 0.0677], ["Ga", 0.0, 0.5, 0.1086], ["Ga", 0.1667, 0.8333, 0.1086], ["Ga", 0.0, 0.0, 0.1086], ["Ga", 0.1667, 0.3333, 0.1086], ["Ga", 0.3333, 0.6667, 0.1086], ["Ga", 0.3333, 0.1667, 0.1086], ["Ga", 0.5, 0.5, 0.1086], ["Ga", 0.6667, 0.8333, 0.1086], ["Ga", 0.5, 0.0, 0.1086], ["Ga", 0.6667, 0.3333, 0.1086], ["Ga", 0.8333, 0.6667, 0.1086], ["Ga", 0.8333, 0.1667, 0.1086], ["N", 0.1667, 0.6667, 0.122], ["N", 0.3333, 1.0, 0.122], ["N", 0.1667, 0.1667, 0.122], ["N", 0.3333, 0.5, 0.122], ["N", 0.5, 0.8333, 0.122], ["N", 0.5, 0.3333, 0.122], ["N", 0.6667, 0.6667, 0.122], ["N", 0.8333, 1.0, 0.122], ["N", 0.6667, 0.1667, 0.122], ["N", 0.8333, 0.5, 0.122], ["N", 0.0, 0.8333, 0.122], ["N", 1.0, 0.3333, 0.122], ["Ga", 0.1667, 0.6667, 0.1629], ["Ga", 0.3333, 1.0, 0.1629], ["Ga", 0.1667, 0.1667, 0.1629], ["Ga", 0.3333, 0.5, 0.1629], ["Ga", 0.5, 0.8333, 0.1629], ["Ga", 0.5, 0.3333, 0.1629], ["Ga", 0.6667, 0.6667, 0.1629], ["Ga", 0.8333, 1.0, 0.1629], ["Ga", 0.6667, 0.1667, 0.1629], ["Ga", 0.8333, 0.5, 0.1629], ["Ga", 0.0, 0.8333, 0.1629], ["Ga", 1.0, 0.3333, 0.1629], ["N", 0.0, 0.5, 0.1762], ["N", 0.1667, 0.8333, 0.1762], ["N", 0.0, 0.0, 0.1762], ["N", 0.1667, 0.3333, 0.1762], ["N", 0.3333, 0.6667, 0.1762], ["N", 0.3333, 0.1667, 0.1762], ["N", 0.5, 0.5, 0.1762], ["N", 0.6667, 0.8333, 0.1762], ["N", 0.5, 0.0, 0.1762], ["N", 0.6667, 0.3333, 0.1762], ["N", 0.8333, 0.6667, 0.1762], ["N", 0.8333, 0.1667, 0.1762], ["Ga", 0.0, 0.5, 0.2172], ["Ga", 0.1667, 0.8333, 0.2172], ["Ga", 0.0, 0.0, 0.2172], ["Ga", 0.1667, 0.3333, 0.2172], ["Ga", 0.3333, 0.6667, 0.2172], ["Ga", 0.3333, 0.1667, 0.2172], ["Ga", 0.5, 0.5, 0.2172], ["Ga", 0.6667, 0.8333, 0.2172], ["Ga", 0.5, 0.0, 0.2172], ["Ga", 0.6667, 0.3333, 0.2172], ["Ga", 0.8333, 0.6667, 0.2172], ["Ga", 0.8333, 0.1667, 0.2172], ["N", 0.1667, 0.6667, 0.2305], ["N", 0.3333, 1.0, 0.2305], ["N", 0.1667, 0.1667, 0.2305], ["N", 0.3333, 0.5, 0.2305], ["N", 0.5, 0.8333, 0.2305], ["N", 0.5, 0.3333, 0.2305], ["N", 0.6667, 0.6667, 0.2305], ["N", 0.8333, 1.0, 0.2305], ["N", 0.6667, 0.1667, 0.2305], ["N", 0.8333, 0.5, 0.2305], ["N", 0.0, 0.8333, 0.2305], ["N", 1.0, 0.3333, 0.2305], ["H", 0.3333, 1.0, 0.2519], ["H", 0.1667, 0.1667, 0.2519], ["H", 0.3333, 0.5, 0.2519], ["H", 0.5, 0.8333, 0.2519], ["H", 0.6667, 0.6667, 0.2519], ["H", 0.6667, 0.1667, 0.2519], ["H", 0.8333, 0.5, 0.2519], ["H", 0.0, 0.8333, 0.2519], ["H", 1.0, 0.3333, 0.2519], ["O", 0.7607, 0.1506, 0.9658], ["Si", 0.1356, 0.917, 0.9463], ["O", 0.9435, 0.7041, 0.7602], ["Si", 0.8787, 0.9713, 0.7957], ["Si", 0.8834, 0.4711, 0.8921], ["Ba", 0.5037, 0.8269, 0.9193], ["Si", 0.6612, 0.4185, 0.7367], ["O", 0.3946, 0.0474, 0.7515], ["O", 0.4188, 0.4519, 0.6782], ["O", 0.9181, 0.909, 0.6196], ["Si", 0.3317, 0.4499, 0.8055], ["O", 0.0792, 0.1164, 0.8441], ["O", 0.2237, 0.4298, 0.9359], ["O", 0.8574, 0.9694, 0.8789], ["O", 0.3146, 0.6411, 0.8715], ["Si", 0.9383, 0.2909, 0.7434], ["Si", 0.059, 0.26, 0.6438], ["Si", 0.105, 0.813, 0.8397], ["O", 0.1516, 0.3809, 0.8228], ["O", 0.5122, 0.1497, 0.9142], ["O", 0.5945, 0.2405, 0.8631], ["O", 0.9958, 0.8559, 0.854], ["O", 0.19, 0.6202, 0.7445], ["Si", 0.7336, 0.9857, 0.7431], ["O", 0.2664, 0.2723, 0.8024], ["O", 0.2753, 0.2528, 0.7157], ["O", 0.055, 0.4954, 0.9619], ["O", 0.1571, 0.8007, 0.9625], ["O", 0.611, 0.0184, 0.752], ["O", 0.1378, 0.571, 0.6898], ["Si", 0.6341, 0.1899, 0.8919], ["O", 0.3357, 0.9718, 0.6681], ["O", 0.3575, 0.1392, 0.6242], ["Ba", 0.9117, 0.3742, 0.8194], ["Si", 0.1803, 0.6838, 0.7143], ["O", 0.8848, 0.2145, 0.8627], ["O", 0.4691, 0.5528, 0.9147], ["O", 0.0013, 0.6928, 0.815], ["O", 0.9893, 0.139, 0.7952], ["O", 0.5735, 0.4651, 0.8754], ["O", 0.9762, 0.1163, 0.968], ["Si", 0.4442, 0.6776, 0.8492], ["Si", 0.8563, 0.6878, 0.9293], ["O", 0.1873, 0.86, 0.6229], ["Si", 0.3681, 0.4224, 0.935], ["O", 0.6547, 0.4598, 0.6622], ["O", 0.4822, 0.4873, 0.789], ["O", 0.7307, 0.337, 0.6231], ["Si", 0.593, 0.601, 0.8917], ["Si", 0.3906, 0.409, 0.7113], ["Ba", 0.1975, 0.1014, 0.7537], ["O", 0.8237, 0.9269, 0.827], ["O", 0.6483, 0.8816, 0.6223], ["O", 0.8339, 0.9432, 0.672], ["O", 0.7557, 0.6618, 0.8006], ["O", 0.5428, 0.059, 0.7031], ["O", 0.7981, 0.6325, 0.9602], ["O", 0.6372, 0.2653, 0.7331], ["O", 0.6273, 0.4124, 0.8229], ["Si", 0.1165, 0.2225, 0.8182], ["Si", 0.3926, 0.1581, 0.9321], ["O", 0.0301, 0.483, 0.8829], ["O", 0.8027, 0.5313, 0.7208], ["Si", 0.9874, 0.4306, 0.6851], ["O", 0.6489, 0.6855, 0.6764], ["O", 0.714, 0.8982, 0.9585], ["O", 0.3371, 0.6705, 0.9621], ["Si", 0.9165, 0.0073, 0.6436], ["O", 0.528, 0.5434, 0.6275], ["Si", 0.6287, 0.5021, 0.7955], ["Si", 0.2386, 0.5032, 0.75], ["Si", 0.1747, 0.6322, 0.883], ["Si", 0.4972, 0.8414, 0.6345], ["O", 0.8716, 0.3146, 0.7702], ["O", 0.167, 0.37, 0.6226], ["O", 0.4072, 0.5315, 0.8345], ["O", 0.3334, 0.813, 0.7098], ["O", 0.985, 0.8478, 0.9309], ["O", 0.7731, 0.3214, 0.9052], ["Si", 0.7544, 0.8178, 0.6946], ["Si", 0.9409, 0.966, 0.8517], ["O", 0.2117, 0.6577, 0.9168], ["O", 0.3542, 0.5202, 0.7276], ["O", 0.9786, 0.9029, 0.7904], ["O", 0.8673, 0.7938, 0.7128], ["O", 0.8938, 0.4685, 0.6655], ["O", 0.1545, 0.0277, 0.9709], ["Si", 0.6467, 0.4028, 0.8556], ["O", 0.7618, 0.923, 0.7719], ["O", 0.2376, 0.9205, 0.8232], ["O", 0.3565, 0.2791, 0.9229], ["O", 0.8541, 0.6136, 0.625], ["O", 0.4368, 0.4461, 0.9651], ["O", 0.1062, 0.3474, 0.7479], ["O", 0.8592, 0.1084, 0.919], ["O", 0.9099, 0.5909, 0.9143], ["Si", 0.9187, 0.7342, 0.7919], ["O", 0.1386, 0.7355, 0.8658], ["O", 0.0696, 0.7389, 0.7146], ["O", 0.8141, 0.4884, 0.863], ["O", 0.7372, 0.6842, 0.9087], ["O", 0.4407, 0.173, 0.9647], ["O", 0.2919, 0.5376, 0.7822], ["O", 0.3677, 0.6983, 0.6238], ["Si", 0.8263, 0.0971, 0.8854], ["O", 0.8758, 0.1251, 0.7347], ["Si", 0.7829, 0.4716, 0.6437], ["Si", 0.3271, 0.9894, 0.635], ["Si", 0.5384, 0.0995, 0.7357], ["O", 0.9234, 0.3666, 0.7152], ["O", 0.9008, 0.1436, 0.6271], ["Si", 0.4283, 0.9262, 0.6868], ["Si", 0.9159, 0.6907, 0.7267], ["O", 0.0203, 0.3215, 0.6697], ["O", 0.0763, 0.1275, 0.6526], ["O", 0.6535, 0.0534, 0.8883], ["O", 0.5401, 0.4439, 0.7253], ["O", 0.5721, 0.7085, 0.8721], ["O", 0.4654, 0.9708, 0.6227], ["Ba", 0.3699, 0.851, 0.7892], ["Si", 0.1972, 0.5604, 0.9444], ["O", 0.6809, 0.4456, 0.7701], ["Si", 0.5601, 0.5345, 0.6601], ["Si", 0.8317, 0.0673, 0.9513], ["O", 0.476, 0.803, 0.8298], ["O", 0.2586, 0.0068, 0.9242], ["O", 0.6846, 0.8706, 0.7183], ["O", 0.5016, 0.8605, 0.6677]]}, "definitions": "The barrier for holes is the channel's valence edge less the insulator's, and that for electrons is the insulator's conduction edge less the channel's. By our own rule, the glass's valence edge passes over one filled level for every 20 anions, which in oxides usually puts it 0.2 to 0.7 eV under the highest, and with nitrogen can put it further. Its conduction edge passes over up to as many empty levels that are spread over fewer than ten atoms.", "run_times": ["r²SCAN and HSE06 on the channel's crystal (4 atoms): 11 s on 16 vCPUs (Intel Xeon).", "melt, quench and vibrations of the glass with PET-MAD, 6 runs (113 atoms): 2,093 to 2,197 s each on 4 vCPUs (AMD EPYC).", "r²SCAN relaxation of the glass in the DFT code, 6 runs (113 atoms): 228 to 357 s each on 16 vCPUs (AMD EPYC, Intel Xeon).", "levels of the glass in the DFT code, once with HSE06 and twice with dielectric-dependent PBE0, 6 runs (113 atoms): 229 to 503 s each on 16 vCPUs (AMD EPYC, Intel Xeon).", "melt and quench of the insulator on the channel with PET-MAD, 10 runs (296 atoms): 803 to 2,143 s each on 16 vCPUs (AMD EPYC, Intel Xeon).", "r²SCAN relaxation of the stack in the DFT code, 10 runs (386 atoms): 440 to 1,525 s each on 16 vCPUs (AMD EPYC, Intel Xeon)."]}